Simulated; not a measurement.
{"formula": "HgGeAsBr", "space_group": "P3m1", "property": "Bader charges", "method": {"name": "r²SCAN+rVV10, with Bader's analysis of the density", "program": "our DFT code", "known_error": "In our tests on over 100 crystals, our DFT code's and VASP's mean charges of an element differed by 0.01 e in the median, and by about 0.3 e at most, in perchlorates, where our DFT code's match a calculation with all the electrons."}, "notes": ["A Bader charge is not an oxidation state: in a salt it's usually smaller, and in an alloy it also counts how the atoms share the space.", "Our own script averages the atoms' charges, and gives any maximum of the density on a bond between two like atoms of a non-metal or metalloid to those atoms.", "The values leave out spin–orbit coupling.", "The remaining notes are on the crystal's structure and ground state.", "The gap in r²SCAN+rVV10 is typically 20 to 30% too narrow, by our tests."], "structure": {"cell": {"a": 3.808, "c": 8.531}, "sites": [["Hg", "1a", 0, 0, 0], ["Ge", "1a", 0, 0, 0.2944], ["As", "1b", "1/3", "2/3", 0.4234], ["Br", "1c", "2/3", "1/3", 0.7927]], "relaxed_in": "r²SCAN+rVV10", "starting_structure": "a calculated one from the Alexandria database"}, "values": {"mean_charges_e": {"Hg": 0.26, "Ge": 0.43, "As": -0.27, "Br": -0.43}, "mean_basin_volumes_Å3": {"Hg": 26.8, "Ge": 19.9, "As": 28.8, "Br": 31.6}}, "ground_state": {"method": "r²SCAN+rVV10", "program": "our DFT code", "energy_above_hull_meV_per_atom": 64, "magnetic_order": "none"}, "run_times": {"this_property": ["Our DFT code, r²SCAN+rVV10 single point with Bader charges (4 atoms, 450 k-points): 13 s on 4 vCPUs (Intel Xeon)."]}}